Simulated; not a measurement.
{"formula": "InAl2Sb3", "space_group": "Cc", "property": "core-level shift in X-ray photoemission", "of": {"line": "Al 2p", "reference": "aluminium, in space group 225"}, "method": {"name": "r²SCAN without spin–orbit coupling, with a core electron taken out of one atom in a supercell of 36 atoms, and the valence electrons relaxed (ΔSCF). Our own script subtracts the reference crystal's result", "program": "VASP 6.6.1, with our DFT code and pydefect 0.10.1 for a charged supercell's images", "known_error": "In our tests on 31 lines of mostly covalent crystals with a gap and no oxygen or halogen, it missed the measured shifts by 0.3 eV on average, usually too high, and by about 0.9 in diamond, AlN and ZnS, while in ionic oxides most shifts were about 1 eV too high."}, "notes": ["The hole leaves the supercell charged. The screening part includes a correction of +0.17 eV for its periodic images, with the electrons' permittivity of 11.2 to 11.4 that our DFT code gives in r²SCAN.", "Counted from the valence band's top, as the known error's measurements of such crystals are too, a shift tells as much of that top as of the atom's charge. Counted from the Fermi level, as most spectra are, the line would lie higher by up to that top's real distance from the conduction band. The top is r²SCAN's, whose error differs between kinds of state, so a small shift between two crystals with unlike tops may be the functional's.", "If the valence band's top is mainly of the p states of Sb, spin–orbit coupling would raise it, and the shift with it, by tenths of an eV.", "The sites of Al are numbered as the structure lists them, and a value without a site is the mean over its atoms.", "A positive shift is a higher binding energy than the reference's. The initial-state part is from the level's depth in the ground state, and the screening part is positive where the hole is screened less well than in the reference. Satellites, vibrations and surfaces are left out.", "The level's depth is from the crystal's own cell, and the screening part from two runs of the supercell with the same settings, with the hole and without. There the hole's atom is a species of its own, and the others may have softer PAW files.", "The reference was calculated at its measured structure.", "The remaining notes are on the crystal's structure and ground state.", "The gap in r²SCAN+rVV10 is typically 20 to 30% too narrow, by our tests.", "With spin–orbit coupling a gap in r²SCAN+rVV10 is usually too narrow, so it needn't be nearer the real one than the gap without."], "structure": {"cell": {"a": 7.675, "b": 13.308, "c": 7.675, "beta": 109.31}, "sites": [["In", "4a", 0, 0.0856, 0], ["Al", "4a", 0.0003, 0.253, 0.5006], ["Al", "4a", 0.0006, 0.4171, 1.0001], ["Sb", "4a", 0.1111, 0.4177, 0.3686], ["Sb", "4a", 0.1311, 0.2583, 0.8701], ["Sb", "4a", 0.1344, 0.0909, 0.3869]], "relaxed_in": "r²SCAN+rVV10", "starting_structure": "a calculated one from the Alexandria database"}, "values": {"binding_energy_from_the_valence_band_top_eV": 72.92, "binding_energy_shift_eV": 0.22, "initial_state_part_eV": -0.15, "screening_part_eV": 0.36, "binding_energy_from_the_valence_band_top_by_site_eV": {"Al1": 72.93, "Al2": 72.9}, "binding_energy_shift_by_site_eV": {"Al1": 0.23, "Al2": 0.2}, "initial_state_part_by_site_eV": {"Al1": -0.14, "Al2": -0.16}, "screening_part_by_site_eV": {"Al1": 0.36, "Al2": 0.36}, "counted_from": "the valence band's top", "reference_counted_from": "the Fermi level"}, "ground_state": {"method": "r²SCAN+rVV10", "program": "our DFT code", "energy_above_hull_meV_per_atom": 1, "magnetic_order": "none"}, "run_times": {"this_property": ["Our DFT code, r²SCAN DFPT permittivity and Born charges with their ground state (12 atoms, 60 k-points, 8×8×8 k-mesh for the density and further k-points of its own for the field's response): 4.1 min on 16 vCPUs (AMD EPYC).", "pydefect, image-charge correction: 2 s on 4 vCPUs (Intel Xeon).", "Its runs, timed or not, include those on its reference."]}}